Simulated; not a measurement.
{"formula": "Sr2Bi2O2Se3", "space_group": "C2/m", "property": "point defect", "of": {"defect": "Sr vacancy"}, "method": {"name": "r²SCAN supercell at one k-point, searched from several starting structures in PBEsol, corrected for its size, and set against HSE06's band edges", "program": "VASP 6.6.1, with our DFT code for the band edges and the permittivity, and pydefect 0.10.1 for the correction", "known_error": "This sort of defect wasn't checked systematically, but donors' levels deeper than 0.1 eV were 0.4 eV from measured ones on average, and anion vacancies' 0.6 eV; formation energies were 0.5 eV off for Schottky and Frenkel pairs, nearly all in halides, and a like calculation of neutral oxygen vacancies was 0.8 eV off."}, "notes": ["Charges from +2 to −2 were calculated, in a supercell of 54 atoms whose images lie 10.2 Å apart. There, at one mean-value k-point, away from Γ, VASP relaxed 30 defect structures with PBEsol, and then, with r²SCAN, the best at each charge that the defect held. A relaxation stops, often at its first step in the second functional, once it is predicted to gain under 4 meV more in the first or 8 meV in the second, and that gain is counted. One that runs out of steps may have up to 50 meV left. The size correction (after Kumagai and Oba) uses a static permittivity of 12 to 83 by axis.", "Only the nearest neighbours are listed, so longer bonds may be left out.", "The remaining notes are on the crystal's structure and ground state.", "Without spin–orbit coupling, the gap in r²SCAN of a compound of Pb, Bi or Po can be far wider than the real one, as it is in PbTe and Bi₂Te₃.", "With spin–orbit coupling a gap in r²SCAN is usually too narrow, so it needn't be nearer the real one than the gap without."], "caution": "Some of these results are doubtful; see the notes after them.", "structure": {"cell": {"a": 13.566, "b": 4.101, "c": 9.581, "beta": 123.17}, "sites": [["Sr", "4i", 0.1069, 0, 0.3977], ["Bi", "4i", 0.3086, 0, 0.8624], ["O", "4i", 0.3126, 0, 0.6479], ["Se", "2a", 0, 0, 0], ["Se", "4i", 0.3714, 0, 0.2858]], "relaxed_in": "r²SCAN", "starting_structure": "a measured one from the Crystallography Open Database"}, "values": {"host_band_gap_eV": 1.69, "stable_charges": [0, -2], "further_charges_may_be_stable": true, "transition_levels": [{"charges": "0/-2", "above_valence_band_eV": 0.07, "below_conduction_band_eV": 1.62}], "formation_energy_with_fermi_level_at_valence_band_top_eV": {"+2": 2.45, "+1": 3.33, "0": 2.42, "-2": 2.57}, "formation_energy_with_fermi_level_in_mid_gap_eV": 0.88, "growth_for_these_energies": {"favours_the_defect": "most", "chemical_potentials_from_elements_at_0_K_eV": {"Sr": -4.78}, "in_equilibrium_with": ["solid Bi₂O₂Se from the Materials Project", "solid Bi₂Se₃ from the Materials Project", "solid SrSeO₃ from the Materials Project"]}, "opposite_growth": {"chemical_potentials_from_elements_at_0_K_eV": {"Sr": -3.72}, "in_equilibrium_with": ["elemental Bi", "solid SrSe from the Materials Project", "solid Sr₂Bi₂O₅ from the Materials Project"], "adds_to_formation_energy_eV": 1.06}}, "ground_state": {"method": "r²SCAN", "program": "our DFT code", "energy_above_hull_meV_per_atom": 0, "magnetic_order": "none"}, "notes_on_the_results": {"notes": ["Aligned by the mean electrostatic potential, HSE06's valence-band top lies 0.18 eV below r²SCAN's, and its conduction-band bottom 0.03 eV above r²SCAN's, whose gap is 1.48 eV with the supercell's settings. These values leave out spin–orbit coupling, which narrows the ground state's gap by 0.45 eV. Unless it is said below, a deep level stays put while those edges move, so its depth changes by that edge's shift.", "The level (0/−2) takes more than one electron at once, but there the charge −1 lies 0.05 eV higher by a hydrogen-like estimate, so near that a negative U isn't shown. No positive state was found to be stable in the gap (though the crossing (+2/0) lies only 0.01 eV inside the valence band).", "At a charge of −2, its 3 nearest O (at first 2.48 Å away) move about 0.25 Å outwards. At a charge of 0, its 3 nearest O (at first 2.48 Å away) move by 0.1 to 0.3 Å outwards, and two Se have formed a bond of 2.46 Å.", "At a charge of +2 it or the atoms near it can rearrange, but the best such structure that was found misses being stable by 0.03 eV where it comes nearest: one Se atom nearby moves 2.5 Å, into the empty site, and then has 2 O at 1.82 Å.", "At a charge of +2 at least one starting structure didn't settle, or rearranged the whole cell, and is left out. At a charge of 0 or above, the vacancy's holes can bond the anions around it in many ways. So further starting structures brought those anions together, or moved one towards the empty site. The most promising new structures, if any, were also relaxed in r²SCAN, and count where it finds them clearly lower. A still lower one isn't ruled out.", "O₂ is taken as no richer than at 1000 K and 1 bar, and all else is at 0 K. With the Fermi level less than 0.40 eV below the conduction-band bottom its energy is below zero, so it would form until it had pushed the Fermi level back.", "The remaining notes are on the crystal's structure and ground state.", "The crystal's relaxation began in space group P2_1/c with 18 atoms in the primitive cell, and ended within 0.03 Å of the higher symmetry of space group C2/m."]}, "run_times": {"this_property": ["Our DFT code, r²SCAN single point (9 atoms, 48 k-points): 8 s on 4 vCPUs (AMD EPYC).", "Our DFT code, HSE06 single point with band energies (9 atoms, 81 k-points, bands at 5 k-points): 2.6 min on 16 vCPUs (AMD EPYC).", "Our DFT code, r²SCAN single point with band energies (9 atoms, 108 k-points, bands at 4 k-points): 24 s on 4 vCPUs (AMD EPYC).", "Our DFT code, r²SCAN DFPT Γ-point phonons, permittivity and Born charges with their ground state (9 atoms, 81 k-points, 375-point k-mesh for the density and further k-points of its own for the field's response): 1.9 min on 16 vCPUs (AMD EPYC).", "pydefect, finite-size charge corrections, 26 runs: 2 to 9 s each on 4 vCPUs (AMD EPYC), summing to 96 s.", "Its runs, timed or not, include those on the perfect crystal, and any on an element, but not those behind its hull of competing phases."]}}